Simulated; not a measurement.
{"material": "amorphous Ti₀.₆Er₀.₄O₁.₈ on GaN", "family": "amorphous insulators on GaN and silicon carbide", "design": {"channel": "GaN", "host": "Ti", "guest": "Er", "share": 0.4, "nitrogen": 0}, "what": "one cell of amorphous Ti₀.₆Er₀.₄O₁.₈", "formula": "Er14Ti21O63", "method": "Quenched from the melt with the learned potential PET-MAD, which also gave the vibrations, and relaxed with its cell in r²SCAN (our DFT code). The gap with vibrations is from one snapshot, so its difference from the gap at rest is noisy. A gap is at Γ. It passes over one filled level for every 20 anions, and up to as many empty ones that are spread over fewer than ten atoms. The optical permittivity is from r²SCAN in VASP.", "check_against_measurements": {"summary": "Barriers for holes were compared with 18 photoemission values from three groups, mostly of simple oxides on GaN. A change of insulator within one group's values was 0.63 eV off, against 1.03 eV for predicting no change, but among the metal oxides alone it was hardly better than predicting no change. Barriers for electrons failed the same check (1.6 eV off, no better than no change), and oxynitrides, the interface's own dipole and the other properties are unchecked.", "properties": {"barrier for holes": {"bar": "missed, with an error in a change of 0.63 eV, where 0.5 was allowed and predicting no change gives 1.03", "least_change_taken_as_resolved": "0.65 eV"}}, "failed": {"barrier for electrons": "an error in a change of 1.63 eV, against a bar of 0.50 and 1.60 for predicting no change"}}, "caveats": ["The learned potential treated Er as Y. DFT has Er with its 4f shell in the core, so the edges leave out any 4f levels.", "The hybrid's gaps of these glasses can miss those of real films by about 2 eV either way. Silica's is 9.9 eV against a measured 8.9 (Afanas'ev and Stesmans, 2000), and MgO's barriers on GaN are 2.3 eV for holes and 0.1 for electrons, against a measured 1.2 and 2.8 (Supardan and colleagues, 2019)."], "caution": "Some of these results are doubtful; see the notes after them.", "quench_ps": 14.4, "partly_crystallised": false, "density_g_cm3": 5.701, "optical_permittivity_zz": 4.387, "gap_ev": {"r2scan": 3.64, "hse06": 4.883, "dielectric_dependent_pbe0": 5.434, "dielectric_dependent_pbe0_with_vibrations": 5.075}, "cations": {"Er": {"anions_around": 6.929, "median_bond_angstrom": 2.299}, "Ti": {"anions_around": 5.429, "median_bond_angstrom": 1.92}}, "largest_force_left_ev_angstrom": 0.047, "structure_from_learned_potential": {"lattice_angstrom": [[10.92, 0.0, 0.0], [0.0, 10.92, 0.0], [0.0, 0.0, 10.92]], "sites_fractional": [["O", 0.5464, 0.973, 0.273], ["Er", 0.1575, 0.997, 0.3614], ["Er", 0.4137, 0.487, 0.125], ["O", 0.3199, 0.3407, 0.8123], ["Ti", 0.6859, 0.7357, 0.6914], ["Ti", 0.8259, 0.9753, 0.538], ["O", 0.9188, 0.311, 0.5359], ["O", 0.0854, 0.7358, 0.9812], ["Ti", 0.098, 0.4906, 0.9732], ["O", 0.4819, 0.4907, 0.9241], ["O", 0.8533, 0.8378, 0.6376], ["O", 0.2646, 0.8596, 0.2606], ["O", 0.2411, 0.928, 0.7875], ["O", 0.0908, 0.1731, 0.4368], ["Ti", 0.9603, 0.4544, 0.6987], ["Ti", 0.2114, 0.76, 0.8637], ["O", 0.8128, 0.0355, 0.1926], ["O", 0.0353, 0.1992, 0.1556], ["O", 0.4485, 0.3265, 0.2537], ["Er", 0.028, 0.7502, 0.5385], ["O", 0.837, 0.861, 0.0209], ["Ti", 0.3122, 0.0047, 0.626], ["O", 0.3529, 0.0471, 0.4663], ["O", 0.9513, 0.0655, 0.6311], ["O", 0.5356, 0.8751, 0.0423], ["O", 0.0148, 0.5533, 0.5792], ["O", 0.6592, 0.2167, 0.1935], ["O", 0.8046, 0.1488, 0.413], ["O", 0.1617, 0.1257, 0.705], ["Ti", 0.061, 0.5741, 0.2627], ["O", 0.051, 0.9199, 0.1673], ["Ti", 0.6791, 0.2339, 0.0254], ["O", 0.4113, 0.1046, 0.7458], ["Ti", 0.6942, 0.083, 0.299], ["O", 0.4564, 0.7665, 0.3807], ["O", 0.7902, 0.3922, 0.2814], ["O", 0.2127, 0.1526, 0.9668], ["Ti", 0.0366, 0.2053, 0.5854], ["Er", 0.509, 0.5846, 0.5125], ["O", 0.7333, 0.925, 0.3968], ["O", 0.2692, 0.1533, 0.2469], ["Ti", 0.525, 0.8177, 0.2065], ["Er", 0.9424, 0.0523, 0.0343], ["O", 0.1652, 0.9237, 0.561], ["Ti", 0.1836, 0.2516, 0.828], ["Ti", 0.6184, 0.3638, 0.3072], ["O", 0.0693, 0.3353, 0.918], ["Er", 0.8637, 0.8504, 0.2564], ["O", 0.3578, 0.5421, 0.3734], ["O", 0.1559, 0.6649, 0.4034], ["Ti", 0.6874, 0.799, 0.9992], ["Ti", 0.0796, 0.9641, 0.7278], ["O", 0.4172, 0.6865, 0.1673], ["O", 0.8155, 0.3775, 0.7243], ["O", 0.2335, 0.5759, 0.8869], ["O", 0.5638, 0.6067, 0.7186], ["Ti", 0.314, 0.6928, 0.3149], ["Er", 0.5416, 0.9328, 0.4796], ["O", 0.619, 0.4183, 0.4686], ["Ti", 0.1759, 0.8172, 0.1186], ["O", 0.5938, 0.5041, 0.2191], ["O", 0.1917, 0.6476, 0.1759], ["Ti", 0.3934, 0.2111, 0.3696], ["O", 0.0827, 0.4311, 0.3394], ["Er", 0.7112, 0.2584, 0.5747], ["O", 0.5655, 0.1821, 0.412], ["Ti", 0.3918, 0.5655, 0.8007], ["Er", 0.2075, 0.4671, 0.5061], ["O", 0.0848, 0.7726, 0.7367], ["Er", 0.4449, 0.9224, 0.8621], ["Er", 0.9225, 0.7433, 0.86], ["Er", 0.6826, 0.4833, 0.8334], ["O", 0.3465, 0.5433, 0.6365], ["O", 0.6469, 0.836, 0.83], ["O", 0.2301, 0.3945, 0.0884], ["O", 0.9914, 0.9574, 0.8612], ["Er", 0.7796, 0.5425, 0.15], ["O", 0.9711, 0.9047, 0.4176], ["O", 0.102, 0.3476, 0.6794], ["Ti", 0.4639, 0.2473, 0.8114], ["O", 0.8033, 0.6257, 0.729], ["O", 0.5807, 0.3199, 0.7265], ["O", 0.7915, 0.1469, 0.9554], ["O", 0.7413, 0.6432, 0.9672], ["Er", 0.944, 0.2783, 0.3254], ["O", 0.3223, 0.3022, 0.4777], ["O", 0.4312, 0.8962, 0.6453], ["O", 0.5268, 0.1964, 0.9558], ["O", 0.6319, 0.7484, 0.539], ["O", 0.7236, 0.3924, 0.0108], ["O", 0.6896, 0.0417, 0.6032], ["O", 0.9907, 0.542, 0.8475], ["Ti", 0.1943, 0.231, 0.117], ["O", 0.6799, 0.7533, 0.1832], ["O", 0.9952, 0.5127, 0.106], ["O", 0.2788, 0.86, 0.9975], ["O", 0.916, 0.6536, 0.2856], ["O", 0.3825, 0.7318, 0.8268]]}, "structure_after_r2scan": {"lattice_angstrom": [[10.918, -0.076, -0.046], [-0.076, 10.797, -0.079], [-0.046, -0.079, 10.761]], "sites_fractional": [["O", 0.545, 0.9708, 0.2725], ["Er", 0.1561, 0.9984, 0.361], ["Er", 0.4191, 0.4816, 0.1246], ["O", 0.324, 0.3467, 0.8075], ["Ti", 0.6869, 0.7324, 0.6885], ["Ti", 0.8249, 0.9759, 0.5405], ["O", 0.9179, 0.3159, 0.5376], ["O", 0.0832, 0.7294, 0.9796], ["Ti", 0.0944, 0.5013, 0.9752], ["O", 0.4857, 0.4894, 0.9258], ["O", 0.8535, 0.8355, 0.6381], ["O", 0.2612, 0.8579, 0.2631], ["O", 0.2446, 0.9283, 0.7874], ["O", 0.0848, 0.1735, 0.4344], ["Ti", 0.9543, 0.4554, 0.6903], ["Ti", 0.2129, 0.7574, 0.8619], ["O", 0.8138, 0.0372, 0.1938], ["O", 0.0314, 0.202, 0.1537], ["O", 0.4542, 0.3233, 0.2518], ["Er", 0.0281, 0.7526, 0.5346], ["O", 0.8407, 0.8612, 0.0201], ["Ti", 0.3136, 0.0028, 0.6253], ["O", 0.3543, 0.0455, 0.464], ["O", 0.9525, 0.0661, 0.6363], ["O", 0.5359, 0.8705, 0.0386], ["O", 0.0128, 0.5561, 0.5731], ["O", 0.6663, 0.2192, 0.1964], ["O", 0.8061, 0.1473, 0.4188], ["O", 0.1644, 0.129, 0.7044], ["Ti", 0.0562, 0.5739, 0.2659], ["O", 0.0495, 0.9235, 0.169], ["Ti", 0.6818, 0.2357, 0.0263], ["O", 0.414, 0.1019, 0.7498], ["Ti", 0.692, 0.0822, 0.3017], ["O", 0.4556, 0.7636, 0.3803], ["O", 0.7936, 0.3988, 0.2862], ["O", 0.2191, 0.1587, 0.9664], ["Ti", 0.0354, 0.2078, 0.5862], ["Er", 0.5064, 0.5826, 0.5098], ["O", 0.7322, 0.9232, 0.3965], ["O", 0.2655, 0.1524, 0.2488], ["Ti", 0.525, 0.8135, 0.2024], ["Er", 0.9392, 0.0529, 0.0358], ["O", 0.1647, 0.9231, 0.5582], ["Ti", 0.1855, 0.2585, 0.829], ["Ti", 0.6227, 0.3672, 0.3094], ["O", 0.0727, 0.3404, 0.9215], ["Er", 0.8635, 0.8535, 0.256], ["O", 0.3548, 0.5375, 0.3711], ["O", 0.1572, 0.6624, 0.4066], ["Ti", 0.6901, 0.7977, 0.9972], ["Ti", 0.0823, 0.9658, 0.7294], ["O", 0.4143, 0.6811, 0.1636], ["O", 0.8115, 0.3734, 0.7266], ["O", 0.235, 0.5766, 0.8858], ["O", 0.5637, 0.6019, 0.7165], ["Ti", 0.3121, 0.6896, 0.3135], ["Er", 0.5416, 0.9303, 0.4785], ["O", 0.6184, 0.4184, 0.4742], ["Ti", 0.1718, 0.8176, 0.1184], ["O", 0.5959, 0.5089, 0.2239], ["O", 0.185, 0.6468, 0.1747], ["Ti", 0.3936, 0.2094, 0.3689], ["O", 0.0783, 0.4278, 0.3398], ["Er", 0.7093, 0.2573, 0.5767], ["O", 0.5686, 0.1786, 0.4143], ["Ti", 0.3931, 0.5613, 0.799], ["Er", 0.2051, 0.4674, 0.5041], ["O", 0.0844, 0.7721, 0.7343], ["Er", 0.4453, 0.9197, 0.8599], ["Er", 0.9232, 0.7428, 0.856], ["Er", 0.6834, 0.4823, 0.8328], ["O", 0.3469, 0.542, 0.6319], ["O", 0.6469, 0.8346, 0.8274], ["O", 0.2334, 0.3987, 0.0958], ["O", 0.9977, 0.956, 0.866], ["Er", 0.7798, 0.5464, 0.1524], ["O", 0.9705, 0.9068, 0.4171], ["O", 0.1024, 0.353, 0.6782], ["Ti", 0.4643, 0.2485, 0.816], ["O", 0.8037, 0.6205, 0.7256], ["O", 0.5818, 0.3168, 0.7285], ["O", 0.7909, 0.1449, 0.9534], ["O", 0.746, 0.642, 0.9653], ["Er", 0.9405, 0.2763, 0.3247], ["O", 0.3204, 0.303, 0.4754], ["O", 0.4322, 0.8941, 0.643], ["O", 0.5253, 0.2012, 0.9644], ["O", 0.6296, 0.7468, 0.5356], ["O", 0.7257, 0.3962, 0.0123], ["O", 0.6883, 0.0407, 0.6061], ["O", 0.99, 0.5427, 0.845], ["Ti", 0.1919, 0.2354, 0.1185], ["O", 0.6817, 0.7525, 0.1818], ["O", 0.9871, 0.5137, 0.108], ["O", 0.2791, 0.8581, 0.9979], ["O", 0.9145, 0.6589, 0.2899], ["O", 0.3828, 0.7314, 0.8223]]}, "notes_on_the_results": {"known_limit": "Against 12 measured cases on GaN and SiC, ten of this method's conduction edges were within about 0.8 eV, as often high as low. MgO's was about 3 eV too low, and that of an oxide of Al and Ti 1.5 eV too high. So a change in the barrier for electrons between insulators was no better than predicting none. Where our DFT code holds a lanthanide's 4f shell in the core, it uses pslibrary's PAW files with an added f projector. That projector was set by agreement with VASP, so a repeat in VASP isn't wholly independent. "}, "run_times": ["r²SCAN and HSE06 on the channel's crystal in our DFT code (4 atoms): 11 s on 16 vCPUs (Intel Xeon).", "melt, quench and vibrations of the glass with PET-MAD, 6 runs (98 atoms): 1,805 to 2,262 s each on 4 vCPUs (AMD EPYC).", "r²SCAN relaxation of the glass in our DFT code, 6 runs (98 atoms): 134 to 390 s each on 16 vCPUs (AMD EPYC).", "levels of the glass in our DFT code, once with HSE06 and twice with dielectric-dependent PBE0, 6 runs (98 atoms): 237 to 1,114 s each on 16 vCPUs (AMD EPYC, Intel Xeon).", "melt and quench of the insulator on the channel with PET-MAD, 10 runs (289 atoms): 1,018 to 2,048 s each on 16 vCPUs (AMD EPYC).", "r²SCAN relaxation of the stack in our DFT code, 10 runs (379 atoms): 440 to 1,015 s each on 16 vCPUs (AMD EPYC, Intel Xeon)."]}